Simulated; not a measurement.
{"capacitor": "A film of polar (Pca2₁) ZrO₂ (001), 4 cation planes thick, at the polar bulk's lattice, between W(110) electrodes", "model": "It's a periodic stack at 0 K, which starts as one domain with abrupt, coherent interfaces, though the search may move their outermost anions. One slab of the electrode joins the film's top to the next image's bottom, which shorts the capacitor. The cell's area is 80.0 Å², each plane has 6 of the film's cations, and the electrodes are strained onto it. Unless a change is named, the film starts stoichiometric, with each face ending in half of a plane of O, one for each outermost cation. Polarisation is counted from the cubic fluorite's, with every O kept between its two planes of cations.", "method": "Plane-wave PAW DFT in VASP 6.6.1 at 520 eV, with 2 irreducible k-points, Gaussian smearing of 0.15 eV and no spin. For each face the learned potential PET-MAD proposed structures, from a basin-hopping search of the registry and the outermost atoms' places, at one orientation of the electrode. Where it found several low ones, they were ranked by three DFT steps each, in a film of 6 cation planes whose middle was held as in the bulk. The whole stack's atoms and its third cell vector were then relaxed in r²SCAN+rVV10, with PET-MAD proposing the steps. Every other method is a single point on that structure. A barrier is the distance from the Fermi level to the film's band edge, extrapolated to its outermost cations along the straight line of the electrostatic potential at its middle's atoms, whose slope is the field. In a polar (001) fluorite that line is fitted with a tail from each face, which falls to 31% a plane, so its field is the one that the middle would have without the faces' distortions. r²SCAN+rVV10's edges are those of a crystal that repeats the film's middle, on a Γ-centred mesh and without spin–orbit coupling. Each other method's edges are those, moved by its difference from r²SCAN+rVV10 in the bulk. r²SCAN+rVV10, PBEsol, LDA and RPBE, whose gaps are too small, are each self-consistent in the whole stack. The values with HSE06's edges keep r²SCAN+rVV10's potential and Fermi level in the stack. The polarisation is the Berry phase of the crystal that repeats the middle, and the displacement field adds the electrons' response to the film's field, by PBEsol's optical permittivity. A layer's offset is null where it lacks a fifth or more of the bulk's anions. A contact is a pair within 1.2 times the sum of its covalent radii, and isn't a bond where anions lie between two metals.", "known_errors": "These ideal interfaces miss our marks against measured ones, which are rough, oxidised and full of defects. Our 52 barriers with HSE06's edges are a mean of 0.6 eV (28%) off, counting three that we couldn't calculate as wholly wrong, and their changes between electrodes 0.47 eV (94%), with 71% of signs right. In GaN the Fermi level always came out too near the valence band, by up to 1.2 eV. In our own tests, HSE06 in the whole stack differed from its edges alone by a mean of 0.15 eV, and by up to 0.7 (25%). An electrode twice as thick moved two stacks' barriers by up to 0.07 eV (3%), and Quantum ESPRESSO matched VASP's PBEsol barriers to a mean of 0.01 eV (under 1%). The barriers' changes on switching also miss our mark. Eight are a mean of 0.7 eV (130%) from measured ones, which is worse than guessing no change. SrRuO₃'s screening length on BaTiO₃ is 2.1 and 3.4 times two measured ones. An electrode twice as thick moved two stacks' changes by 0.05 eV (14 and 10%). Faces of nearly the same energy can have very different barriers, and the search can miss a lower one. Between HfO₂, Hf₀.₅Zr₀.₅O₂ and ZrO₂ on one electrode, beyond the usual shift between those films, 30% of the barriers differed by over 0.25 eV (14% of their mean), and the worst by 2.5 eV, which can reverse the change on switching. So such a difference may come from the face that was found, and not from the film or electrode.", "numerical_checks": "The relaxation took 6 DFT points, and left a largest force of 0.034 eV/Å. A single point with spin ended with no moment over 0.05 µB.", "doubts": ["Some of these results are doubtful; see the notes after them."], "the_film's_bulk": {"lattice": "stress-free", "atoms_in_its_cell": 12, "that_cell's_r²SCAN+rVV10_edges_A": [5.269, 5.059, 5.081], "angles_deg": [90.0, 90.0, 90.0], "gaps_eV": {"r²SCAN+rVV10": 4.39, "PBEsol": 3.83, "LDA": 3.79, "RPBE": 3.93, "TASK": 5.1, "HSE06": 5.53}, "the_polar_phase's_r²SCAN+rVV10_polarisation_across_the_film_uC_per_cm2": 54.3, "its_PBEsol_optical_permittivity": 5.43}, "the_electrodes": {"crystal": "bcc W", "face": "W(110)", "r²SCAN+rVV10_bulk_a_b_c_A": [3.153, 3.153, 3.153], "principal_strains_to_fit_the_film_percent": [2.6, 0.8], "atomic_planes": 5, "atoms_in_its_first_plane": {"W": 11}}, "polarised_upwards": {"outcome": "It stays polar, with 108% of the bulk's polarisation across its middle.", "between_the_outermost_cation_planes_A": 7.54, "r²SCAN+rVV10_in_the_middle": {"upward_polarisation_of_its_structure_at_no_field_uC_per_cm2": 58.8, "strain_across_the_film_percent": -1.0}, "r²SCAN+rVV10_cation_planes_from_the_bottom": {"height_A": [0.0, 2.51, 5.04, 7.54], "cations'_offset_above_their_layer's_anions_A": [null, 0.3, 0.32, null], "that_offset_in_the_bulk_A": [0.29, 0.29, 0.29, 0.29], "states_at_the_Fermi_level_per_eV_and_cation": [0.087, 0.006, 0.0083, 0.19], "cations'_mean_Bader_charge_e": [2.47, 2.68, 2.67, 2.28]}, "r²SCAN+rVV10_interfaces": {"bottom": {"outermost_cations_to_the_electrode's_first_plane_A": 2.8, "that_plane's_buckling_A": 0.24, "outermost_non-metals'_heights_beyond_those_cations_A": {"O": [1.19, 1.22, 1.25, 1.3, 1.38, 1.4]}, "contacts_from_the_film_to_the_electrode": [{"pair": "O–W", "per_nm2": 17.5, "shortest_and_mean_A": [2.03, 2.16]}, {"pair": "Zr–W", "per_nm2": 28.8, "shortest_and_mean_A": [2.99, 3.47]}], "Bader_charge_of_the_electrode's_nearer_half_e_per_nm2": 3.15, "outermost_non-metals'_mean_Bader_charges_e": {"O": -1.25}, "search": "PET-MAD relaxed 192 structures, and DFT tried 4. In J/m² over the chosen one they had 0.00, 0.00, 0.13, 0.08 in r²SCAN+rVV10, roughly, and 0.00, 0.00, 0.08, 0.11 on PET-MAD."}, "top": {"outermost_cations_to_the_electrode's_first_plane_A": 2.55, "that_plane's_buckling_A": 0.33, "outermost_non-metals'_heights_beyond_those_cations_A": {"O": [0.31, 0.35, 0.42, 0.47, 0.54, 0.94]}, "contacts_from_the_film_to_the_electrode": [{"pair": "O–W", "per_nm2": 8.8, "shortest_and_mean_A": [2.01, 2.08]}, {"pair": "Zr–W", "per_nm2": 28.8, "shortest_and_mean_A": [2.83, 3.25]}], "Bader_charge_of_the_electrode's_nearer_half_e_per_nm2": -0.04, "outermost_non-metals'_mean_Bader_charges_e": {"O": -1.26}, "search": "PET-MAD relaxed 192 structures, and DFT tried 4. In J/m² over the chosen one they had 0.00, 0.00, 0.11, 0.10 in r²SCAN+rVV10, roughly, and 0.00, 0.08, 0.10, 0.11 on PET-MAD."}}, "r²SCAN+rVV10_structure": {"formula": "O48Zr24W55", "cell_A": [[5.269, 0.0, 0.0], [0.0, 15.177, 0.0], [1.793, -2.573, 21.656]], "only_these_atoms_are_printed": "those from 0.7 Å inside the outermost cations' planes to 3.7 Å outside", "atoms_x_y_z_A": "W 3.24 8.29 -2.94; W 0.44 9.83 -2.90; W 4.45 0.21 -2.86; W 3.70 5.72 -2.84; W 1.36 4.42 -2.80; W 2.11 14.02 -2.79; W 1.52 1.55 -2.78; W 0.78 7.03 -2.77; W 2.88 11.02 -2.73; W 4.09 2.79 -2.73; W 5.14 12.37 -2.70; O 0.65 3.12 -1.40; O 3.24 4.20 -1.38; O 3.59 14.30 -1.30; O 0.61 8.56 -1.25; O 3.18 9.41 -1.22; O 0.84 13.45 -1.19; Zr 5.01 5.03 -0.03; Zr 2.36 7.74 -0.03; Zr 2.50 12.72 -0.01; Zr 2.42 2.57 0.01; Zr 5.00 10.07 0.02; Zr 5.13 15.07 0.04; O 3.34 6.04 0.65; O 0.70 6.65 0.68; Zr 2.73 5.13 7.49; Zr 5.25 2.48 7.50; Zr 2.67 15.10 7.52; Zr 0.12 7.69 7.55; Zr 0.07 12.80 7.58; Zr 2.80 9.88 7.62; O 2.09 7.04 7.85; O 4.73 5.79 7.89; O 0.70 0.61 7.96; O 3.29 1.81 8.02; O 4.10 11.32 8.09; O 1.44 11.38 8.48; W 2.09 7.28 9.94; W 4.87 5.76 9.94; W 0.68 0.30 9.96; W 3.16 1.75 10.02; W 4.03 11.39 10.13; W 1.29 12.76 10.13; W 1.49 9.98 10.14; W 4.41 8.62 10.14; W 3.61 14.13 10.15; W 2.56 4.47 10.25; W 0.22 3.11 10.27"}}, "notes_on_the_results": {"doubts": ["The film is too thin to have a bulk-like middle, so no barrier or field is given, and its polarisation is rough."]}, "run_times": ["r²SCAN+rVV10 relaxation of the film's bulk crystal in VASP (12 atoms): 608 s on 32 vCPUs (AMD EPYC).", "r²SCAN+rVV10, PBEsol, LDA, RPBE, TASK band edges of the film's bulk crystal in VASP (12 atoms): 92 s on 32 vCPUs (AMD EPYC).", "HSE06 band edges of the film's bulk crystal in VASP (12 atoms): 2,387 s on 32 vCPUs (AMD EPYC).", "r²SCAN+rVV10 Berry phases and PBEsol optical permittivity of the film's bulk crystal in VASP (12 atoms): 736 s on 32 vCPUs (AMD EPYC).", "r²SCAN+rVV10 relaxation of an electrode's bulk crystal in VASP (2 atoms): 181 s on 16 vCPUs (AMD EPYC).", "search for an interface's structure with the learned potential PET-MAD, 2 runs (127 atoms): 561 to 892 s each on 32 vCPUs (AMD EPYC, Intel Xeon).", "first relaxation of a capacitor with the learned potential PET-MAD, 8 runs (127 to 163 atoms): 16 to 25 s each on 8 vCPUs (AMD EPYC, Intel Xeon).", "r²SCAN+rVV10 relaxation of a capacitor in VASP, with steps from PET-MAD, 8 runs (127 to 163 atoms): 1,036 to 3,474 s each on 32 vCPUs (AMD EPYC, Intel Xeon).", "r²SCAN+rVV10 single point of a capacitor in VASP, with Bader charges by critic2 (127 atoms): 569 s on 32 vCPUs (AMD EPYC).", "PBEsol, LDA, RPBE single points of a capacitor in VASP (127 atoms): 454 s on 32 vCPUs (AMD EPYC).", "PBEsol single point of a capacitor in VASP (127 atoms): 258 s on 32 vCPUs (Intel Xeon).", "r²SCAN+rVV10 single point of a capacitor with spin in VASP (127 atoms): 962 s on 32 vCPUs (Intel Xeon).", "TASK single point of a capacitor in VASP (127 atoms): 982 s on 32 vCPUs (Intel Xeon).", "r²SCAN+rVV10 band edges and Berry phase of a crystal that repeats the film's middle in VASP (12 atoms): 87 s on 32 vCPUs (AMD EPYC)."]}